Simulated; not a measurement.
{"formula": "Cd(SH)Br", "space_group": "P6_3mc", "property": "one free layer's structure and bands, and the energy to peel it off the crystal", "method": {"name": "r²SCAN+rVV10", "program": "dft", "known_error": "In our tests its exfoliation energies lay within the wide scatter of measurements for three crystals and 35% under the one measurement for a fourth, the gaps of 11 monolayers were on average a fifth narrower than tunnelling spectra give on a substrate (which itself narrows them), and the ionisation energies of three dichalcogenides were within 0.15 eV of the usual values on a substrate, so that with the narrow gaps their affinities came out 0.4 to 0.6 eV too large, while wide-gap BN's ionisation energy was 1.5 eV too small."}, "notes": ["A layer's two faces differ, and the crystal's layers all point one way, so the free layer's energy includes that of the field across it, which the crystal lacks.", "The layer is polar, so its ionisation energies and affinities are for its lower face and then its upper one, by the heights in its structure.", "The layer's values leave out spin–orbit coupling.", "The shortest contact between the crystal's layers is H–Br.", "The layer was relaxed with about 14 Å of vacuum between its images, keeping its symmetry, and wasn't tested for distortions or unstable vibrations. Its cell is converged to about 0.3% by its stress, with any steps made between relaxations in fixed cells.", "The space group and the ground state are the bulk crystal's, as are the sizes of the errors in the later notes, though their warnings about the method hold for the layer too.", "The remaining notes are on the crystal's structure and ground state.", "The gap in r²SCAN+rVV10 is typically 20 to 30% too narrow, by our tests."], "caution": "Some of these results are doubtful; see the notes after them.", "values": {"exfoliation_energy_meV_per_Å2": 22.7, "exfoliation_energy_meV_per_atom": 82, "layer_band_gap_eV": 3.49, "layer_gap_is_direct": null, "layer_least_direct_gap_eV": 3.51, "layer_least_direct_gap_at": "Γ", "layer_ionisation_energy_eV": [7.5, 5.11], "layer_electron_affinity_eV": [4.01, 1.61], "layer_step_in_vacuum_level_eV": 2.4, "layer_magnetic_order": "none", "layer_thickness_between_outermost_nuclei_Å": 4.17, "layer_strain_when_freed_percent": -0.5, "layer_spacing_in_the_crystal_Å": 5.97, "shortest_contact_between_layers_Å": 2.98}, "structure": {"free_layer": {"layer_group_in_its_standard_setting": "p3m1", "cell": {"a": 4.066, "b": 4.066, "gamma": 120.0}, "columns": ["element", "x", "y", "height_Å"], "atoms": [["Cd", 0.6667, 0.3333, -0.511], ["H", 0.0, 0.0, 2.083], ["S", 0.0, 0.0, 0.74], ["Br", 0.3333, 0.6667, -2.083]], "relaxed_in": "r²SCAN+rVV10"}, "bulk_crystal": {"cell": {"a": 4.088, "c": 11.931}, "sites": [["Cd", "2b", "1/3", "2/3", 0], ["H", "2a", 0, 0, 0.2049], ["S", "2a", 0, 0, 0.092], ["Br", "2b", "1/3", "2/3", 0.3576]], "relaxed_in": "r²SCAN+rVV10", "starting_structure": "a calculated one, made by putting other elements into a structure from the Materials Project or the Crystallography Open Database and relaxing it with the learned potential PET-OMat"}}, "ground_state": {"method": "r²SCAN+rVV10", "program": "dft", "energy_above_hull_meV_per_atom": 13, "magnetic_order": "none"}, "notes_on_the_results": {"notes": ["The layer's gap comes out indirect, with its valence top at a point 0.3 of the way from Γ to M and its conduction bottom at Γ, but by under 0.1 eV, too little for the method to settle.", "The layer's gap in HSE06 isn't given, since that is set up only for a layer with a gap of its own whose two faces' vacuum levels differ by under 0.5 eV."]}, "run_times": {"this_property": ["r²SCAN+rVV10 single point, 6 runs: from 4 s (4 atoms, 36 k-points, cell with vacuum) to 12 s (8 atoms, 108 k-points) on 4 vCPUs, summing to 45 s.", "r²SCAN+rVV10 relaxation in a fixed cell, 4 runs: from 6 s (4 atoms, 36 k-points, cell with vacuum, 6 steps) to 21 s (4 atoms, 36 k-points, cell with vacuum, 5 steps) on 4 vCPUs, summing to 48 s.", "r²SCAN+rVV10 single point with band energies, 2 runs (4 atoms, 36 k-points, cell with vacuum): 6 s (bands at 38 k-points) and 18 s (bands at 60 k-points) on 4 vCPUs.", "Together these used 7.8 vCPU-minutes."]}}